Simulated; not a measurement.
{"formula": "Y8ZnGe3Te4", "space_group": "R-3m", "property": "Bader charges", "method": {"name": "r²SCAN+rVV10, with Bader's analysis of the density", "program": "our DFT code", "known_error": "In our tests on over 100 crystals, our DFT code's and VASP's mean charges of an element differed by 0.01 e in the median, and by about 0.3 e at most, in perchlorates, where our DFT code's match a calculation with all the electrons."}, "notes": ["Sites are numbered by element in the order of the structure's list, and are given only where an element's atoms differ by 0.05 e or more.", "A Bader charge is not an oxidation state: in a salt it's usually smaller, and in an alloy it also counts how the atoms share the space.", "Our own script averages the atoms' charges, and gives any maximum of the density on a bond between two like atoms of a non-metal or metalloid to those atoms.", "Electrons between the atoms, as in an electride, count as an atom's unless the density has a maximum there.", "The values leave out spin–orbit coupling.", "The remaining notes are on the crystal's structure and ground state.", "r²SCAN+rVV10 can give a metal moments that are too large, or that the real one lacks, and can choose the wrong order."], "values": {"mean_charges_e": {"Y": 1.7, "Zn": -1.56, "Ge": -2.11, "Te": -1.42}, "charges_of_unlike_sites_e": {"Y1": 1.74, "Y2": 1.69}, "mean_basin_volumes_Å3": {"Y": 16.9, "Zn": 33.0, "Ge": 35.8, "Te": 40.4}}, "structure": {"cell": {"a": 8.438, "c": 21.265}, "sites": [["Y", "6c", 0, 0, 0.2607], ["Y", "18h", 0.1635, 0.8365, 0.5917], ["Zn", "3a", 0, 0, 0], ["Ge", "9e", 0.5, 0, 0], ["Te", "3b", 0, 0, 0.5], ["Te", "9d", 0.5, 0, 0.5]], "relaxed_in": "r²SCAN+rVV10", "starting_structure": "a calculated one from the Alexandria database"}, "ground_state": {"method": "r²SCAN+rVV10", "program": "our DFT code", "energy_above_hull_meV_per_atom": 63, "magnetic_order": "antiferromagnetic"}, "run_times": {"this_property": ["Our DFT code, r²SCAN+rVV10 single point with Bader charges, 2 runs (32 atoms, 240 k-points, spin-polarised): 6.0 to 32 min each on 16 vCPUs (Intel Xeon)."]}}